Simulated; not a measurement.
{"formula": "Y8NiTe4Se3", "space_group": "R-3m", "property": "plasma frequency and Fermi velocity", "method": {"name": "r²SCAN+rVV10", "program": "The DFT code and BoltzTraP2 26.3.1", "known_error": "In our tests on 28 metals, its plasma frequencies missed the measured ones by 13% in the median and were mostly too high, most of all in the magnets Fe and FeSn, at 1.7 and 2.6 times the measured."}, "notes": ["BoltzTraP2 interpolated the bands from 1024 irreducible k-points. The sums over the Fermi surface are at 300 K, without spin–orbit coupling. The plasma frequency is Drude's, unscreened. All electrons are taken to have one mean free path λ, which isn't calculated. Correlations that make electrons heavier are left out."], "structure": {"cell": {"a": 8.35, "c": 20.987}, "sites": [["Y", "6c", 0, 0, 0.2583], ["Y", "18h", 0.1542, 0.8458, 0.071], ["Ni", "3a", 0, 0, 0], ["Te", "3b", 0, 0, 0.5], ["Te", "9d", 0.5, 0, 0.5], ["Se", "9e", 0.5, 0, 0]], "relaxed_in": "r²SCAN+rVV10", "starting_structure": "a calculated one from the Alexandria database"}, "values": {"plasma_frequency_eV": 1.91, "rms_fermi_velocity_1e5_m_per_s": 3.32, "resistivity_times_mean_free_path_1e-16_ohm_m2": 48.5}, "ground_state": {"method": "r²SCAN+rVV10", "program": "dft", "energy_above_hull_meV_per_atom": 15, "magnetic_order": "none"}, "notes_on_the_results": {"notes": ["On their own k-mesh, these sums have 0.33 states per eV and atom at the Fermi level.", "The resistivity times λ is 49.1 × 10⁻¹⁶ Ω m² in the ab plane and 47.4 along c, with a harmonic mean of 48.5."]}, "run_times": {"this_property": ["r²SCAN+rVV10 single point with band energies, 9 runs (16 atoms, 5×5×5 k-mesh): from 12 s (bands at 32 k-points) to 75 s (bands at 1,024 k-points) on 16 vCPUs (AMD EPYC), summing to 5.6 min.", "BoltzTraP2, band interpolation and Boltzmann transport, 5 runs (16 atoms, 6 bands): from 3 s (32 irreducible k-points) to 10 s (1,024 irreducible k-points) on 4 vCPUs (AMD EPYC), summing to 23 s.", "Together these used 92 vCPU-minutes."]}}